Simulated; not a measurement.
{"title": "A matched pair for the selective deposition of HfO₂: Hf(MeCp)₂Me(OMe), with no inhibitor, on H-terminated Si and on SiO₂", "precursor": "Hf(MeCp)₂Me(OMe) [methoxo(methyl)bis(methylcyclopentadienyl)hafnium]", "series": ["Selective deposition: Hf(MeCp)₂Me(OMe) [methoxo(methyl)bis(methylcyclopentadienyl)hafnium], with no inhibitor, on two surfaces. The first is each member in turn, and the second is amorphous SiO₂ with 4.1 OH per nm²", "Selective deposition: each precursor, with no inhibitor, on two surfaces. The first is Si(100)-(2×1), with one H on each dimer atom, and the second is amorphous SiO₂ with 4.1 OH per nm²"], "method": "Plane-wave PAW DFT, on periodic slabs. Learned potentials quenched any glass and proposed the poses and paths, and r²SCAN+rVV10 refined the lowest, so it gives the structures, bond lengths and charges. The other functionals' energies are single points on those structures, with hybrids only where the slab has a gap. A lower pose or path may exist, and only a few sorts of first reaction were searched.", "known_errors": "Such calculations failed our test of whether they predict a measured selectivity. A kinetic rule, which we fixed beforehand, turned their energies into a call of growth on one surface, on the other, or with no selectivity. It was right for 22 of 50 published cases (44%), where always saying “no selectivity” is right for 25. Of the 25 selective cases it got 6 and had 3 backwards, and it called 9 of the other 25 selective. Where all the functionals agreed it was right for 19 of 38. On 24 further cases it got 11, as does that same guess. This tests the slabs, the energies and that rule together, and says nothing of any one energy's accuracy. The simpler comparisons of rates that are given here weren't tested themselves, and neither they nor the methods' agreement should be read as a forecast of whether or where a film grows. Each surface is one small, ideal patch, which is taken to stay as it is. A rate is that of the most reactive site that was found, however scarce, so a face with few such sites can seem as reactive as one with many. Steps, grain boundaries, dirt, later reactions, the precursor's decomposition in the gas and the growth of nuclei are left out, so a ratio of first steps' rates isn't a film's selectivity. This method's transition states missed our check against measurements: r²SCAN+rVV10 put 18 of 19, mostly of small molecules on silicon and metals, lower against the gas than experiments do, and was off by 0.38 eV on average (76% of their mean size, or 3.7 decades in a rate at 250 °C), and rev-vdW-DF2 by 0.30 eV (59%). A second check judged r²SCAN+rVV10's mean errors by pass marks that we fixed beforehand. Its measurements are mostly of small molecules, and its desorptions mostly of weakly bound ones, near 200 K. The 55 free-energy barriers to desorption from metals were 22% off, mostly too high, which passes, but is no better than guessing one value for all (rev-vdW-DF2 was 30% off, mostly too low, and misses). Without Au and Ag r²SCAN+rVV10's error is 32%, which would miss. The 31 on bare oxides and graphite were 18% off, which passes (rev-vdW-DF2 was 29% off, and misses). The 20 prefactors of desorption were 1.5 decades off, mostly too high, which only just passes, but is no better than guessing one value for all. The 16 free-energy barriers to a first reaction on metals were 26% off, mostly too low, which misses (rev-vdW-DF2 was 26% off, mostly too low, and misses). The 14 free-energy barriers to a layer's decomposition on metals were 51% off, mostly too high, which misses, and is no better than guessing one value for all (rev-vdW-DF2 was 50% off, and misses). The worst was four times too high, in a perfect layer that left its fragments no free site, and 3 more layers gave no value. The 10 chances that a precursor reacts at a collision were 4.2 decades off, too high in 8, which misses, and is no better than guessing one value for all (rev-vdW-DF2 was 4.0 decades off, too high in 8, and misses). About half of those references are our estimates from the dose that saturates a face, whereas the calculation is for its best site. The 12 chances that H₂ or CH₄ reacts at a collision with a metal were 1.6 decades off, too high in 12, which passes (rev-vdW-DF2 was 1.0 decades off, too high in 10, and passes). The 43 full layers' densities were 27% off, which misses. On metals the outcome was right for 42 of 43 molecules that react on heating, and 18 of 27 that leave whole, which misses. Another 5 of its slowest cases hadn't ended. No rate was checked for a precursor of Mo, Ru or Hf, on a native oxide, or for any precursor on a layer. Our H-terminated Si(100) is taken to keep all its H, but a dimer's loss of H₂ costs only 2.2 eV on average in r²SCAN+rVV10. So a hot face has some bare dimers, whose reactions are left out, and can outweigh those that are given. The SiO₂ slab isn't in its lowest form. The values here count from the slab as it was prepared, unless they say otherwise.", "definitions": "Energies are electronic ones, in eV, with no zero-point term. A binding energy, a top and a reaction energy count from the surface and the molecule apart, and are negative where they lie lower. A reaction's top is its highest saddle, or what stands in for one, and its products may lie higher still. Its barrier is that top above the whole molecule's bound state, as it's given. No barrier was searched between that state and the gas or a path's start, so the desorption barrier is taken as the binding's size. A reaction's values are those of the site where its path was followed, and its product may lie lower at another. A table of the fastest reaction's rates takes each method's own fastest at each temperature. A star marks what is bound to the surface, and ·H a molecule or ligand that has taken up a hydrogen.", "rates": {"about": "Rates are by transition-state theory, from each named method's energies on r²SCAN+rVV10's structures, with a value for each temperature. The spread is the range of the methods' logarithms. rev-vdW-DF2 and optB88-vdW are close kin, so their agreement shows little. Gases are ideal, with their translation, rigid rotation, symmetry number and spin. Calculated vibrations are r²SCAN+rVV10's harmonic ones, of the whole molecule and of the surface's light atoms that it engages. A small imaginary one counts as real, and any under 50 cm⁻¹ is raised to that. Estimated vibrations come from a rule of ours, which turns a gas's rigid motions into soft vibrations and is fitted to calculated ones, so their prefactors are only typical ones. On 919 calculated states, most of them outside that fit, it misses the free energy's thermal part by 12% on average (about 13-fold in a rate at 280 °C), and by far more with bulky ligands, so it's shifted to match a like calculated state where there is one. Every site is taken to cover 0.2 nm², to match the calculated one, to ignore its neighbours and to trap each molecule that strikes it while it's empty. Desorption follows from that by detailed balance. “At once” marks a constant over kT/h, about 10¹³ s⁻¹, where this theory fails and no spread is given. A reaction's rate is how fast an unreacted site is converted for good, if that were its only reaction. A product can fall back until its by-product leaves, or until a further step uses it up, which is assumed to take a second. Only the time that a site spends unreacted is counted, so a rate can exceed that step's. The rate includes the wait for a molecule, so it can't exceed the collisions, and methods that all reach that limit may still differ on the barrier. Tunnelling, other conformers and a weakly bound molecule's free gliding are left out, so the spread isn't the whole error. These are single steps on an ideal face, and not rates of growth.", "celsius": [150, 250, 350], "pressures_Pa": {"precursor": 10}}, "surfaces": {"H-terminated Si": {"is": "Si(100)-(2×1), with one H on each dimer atom", "note": "This is the flat monohydride, whereas a wafer that was last cleaned in HF is rougher and richer in H.", "slab's_band_edges_from_the_vacuum_eV": {"r²SCAN+rVV10": {"highest_filled": -5.24, "lowest_empty": -3.56}, "HSE06-D3(BJ)": {"highest_filled": -5.49, "lowest_empty": -3.37}}}, "SiO₂": {"is": "amorphous SiO₂ with 4.1 OH per nm²", "note": "This is one patch of 1.5 nm² of one glass, whose sites differ from each other and from other patches'. It has strained small rings, and hollows about 5 Å deep.", "its_form_here": "These are the values of another form of the surface, 0.02 eV below the prepared one in r²SCAN+rVV10, to which it relaxed once a molecule was taken off.", "slab's_band_edges_from_the_vacuum_eV": {"r²SCAN+rVV10": {"highest_filled": -7.93, "lowest_empty": -1.73}, "HSE06-D3(BJ)": {"highest_filled": -8.87, "lowest_empty": -1.54}}}}, "precursor_on_the_clean_surfaces": {"H-terminated Si": {"cell": "1.18 nm², 80 atoms before the gas, 2×2 k-points and 540 eV", "whole_molecule": {"held_by": "no bond or hydrogen bond, going by distances", "shortest_distances_Å": {"its Hf to the face's H": 3.4}, "binding_energy_eV": {"r²SCAN+rVV10": -0.67, "rev-vdW-DF2": -0.65, "optB88-vdW": -0.91, "HSE06-D3(BJ)": -0.84, "ωB97M-V": -0.85, "spread": "0.26 eV (39%)"}, "vibrations": "calculated", "desorption": {"log10_rate_constant_per_second": {"r²SCAN+rVV10": [11.8, "at once", "at once"], "rev-vdW-DF2": [12.1, "at once", "at once"], "optB88-vdW": [9.0, 10.9, 12.1], "HSE06-D3(BJ)": [9.8, 11.5, 12.7], "ωB97M-V": [9.7, 11.5, 12.6], "spread": [3.1, null, null]}}}, "fastest_reaction_by_r²SCAN+rVV10_at_250_C": {"equation": "Si–H* + Hf(MeCp)₂Me(OMe) → Si–Hf(MeCp)₂(OMe)* + CH₄", "sort": "exchange of its Me with the face's Si–H", "lengths_at_its_top_Å": {"Si–H, parting": 1.94, "Hf–C, parting": 2.41, "H–C, forming": 1.37, "Hf–Si, forming": 3.96}, "barrier_eV": {"r²SCAN+rVV10": 1.37, "rev-vdW-DF2": 1.3, "optB88-vdW": 1.44, "HSE06-D3(BJ)": 1.3, "ωB97M-V": 1.68, "spread": "0.38 eV (28%)"}, "the_same_with_the_product_settled_to_a_lower_form_which_the_rates_do_not_use_eV": {"r²SCAN+rVV10": -1.25, "rev-vdW-DF2": -1.27, "optB88-vdW": -1.42, "HSE06-D3(BJ)": -1.58, "ωB97M-V": -1.41, "spread": "0.33 eV (26%)"}, "desorption_barrier_of_the_by_product_eV": "The products lie under 0.1 eV higher apart than where the path ended, which may be a strained state.", "vibrations": "calculated and estimated", "log10_prefactor_per_second_at_250_C": 13.2}, "log10_rate_of_the_fastest_reaction_per_site_per_second": {"r²SCAN+rVV10": [-10.5, -8.9, -7.7], "rev-vdW-DF2": [-10.1, -8.5, -7.3], "optB88-vdW": [-8.6, -7.3, -6.3], "HSE06-D3(BJ)": [-7.7, -6.6, -5.8], "ωB97M-V": [-11.2, -9.6, -8.5], "spread": [3.5, 3.0, 2.7]}, "other_reactions": [{"equation": "Si–H* + Hf(MeCp)₂Me(OMe) → Si–OMe* + HfH(MeCp)₂Me", "doubts": ["Some of these results are doubtful; see the notes after them."], "notes_on_the_results": {"doubts": ["Its saddle is DFT's version of a proposed path's top, and wasn't joined to the reactants and the product, so a higher one may lie on the way."]}}, {"equation": "Hf(MeCp)₂Me(OMe) → Hf(MeCp)₂(OMe)* + Me*, opening one of the face's Si–Si bonds", "doubts": ["Some of these results are doubtful; see the notes after them."], "r²SCAN+rVV10": {"reaction_energy_eV": -0.61}, "notes_on_the_results": {"doubts": ["Its top is a constrained structure, and no saddle."]}}, {"equation": "Si–H* + Hf(MeCp)₂Me(OMe) → Si–Me* + HfH(MeCp)₂(OMe)"}, {"equation": "Si–H* + Hf(MeCp)₂Me(OMe) → Si–Hf(MeCp)₂Me* + MeOH", "doubts": ["Some of these results are doubtful; see the notes after them."], "notes_on_the_results": {"doubts": ["Another proposed path, which might be lower, came to nothing in DFT.", "Its saddle is very loose, or another motion's."]}}]}, "SiO₂": {"cell": "1.45 nm², 101 atoms before the gas, 1×1 k-points and 540 eV", "whole_molecule": {"held_by": "1 hydrogen bond between its O and the face's H", "shortest_distances_Å": {"its O to the face's H": 1.56}, "its_most_stretched_bond": "Hf–O, by 4%", "bader_charge_of_the_bound_molecule_e": 0.09, "binding_energy_eV": {"r²SCAN+rVV10": -1.55, "rev-vdW-DF2": -1.45, "optB88-vdW": -1.84, "HSE06-D3(BJ)": -1.7, "ωB97M-V": -1.61, "spread": "0.39 eV (25%)"}, "vibrations": "calculated", "desorption": {"log10_prefactor_per_second_at_250_C": 20.0, "log10_rate_constant_per_second": {"r²SCAN+rVV10": [2.6, 6.0, 8.2], "rev-vdW-DF2": [3.8, 6.9, 9.0], "optB88-vdW": [-0.9, 3.1, 5.8], "HSE06-D3(BJ)": [0.8, 4.5, 6.9], "ωB97M-V": [1.9, 5.4, 7.7], "spread": [4.7, 3.8, 3.2]}}}, "fastest_reaction_by_r²SCAN+rVV10_at_250_C": {"equation": "O–H* + Hf(MeCp)₂Me(OMe) → O–Hf(MeCp)₂(OMe)* + CH₄", "doubts": ["Some of these results are doubtful; see the notes after them."], "sort": "exchange of its Me with the face's O–H", "lengths_at_its_top_Å": {"O–H, parting": 1.29, "Hf–C, parting": 2.41, "H–C, forming": 1.38, "Hf–O, forming": 3.57}, "barrier_eV": {"r²SCAN+rVV10": 0.81, "rev-vdW-DF2": 0.73, "optB88-vdW": 0.78, "HSE06-D3(BJ)": 0.91, "ωB97M-V": 1.0, "spread": "0.27 eV (33%)"}, "desorption_barrier_of_the_by_product_eV": "The products lie under 0.1 eV higher apart than where the path ended, which may be a strained state.", "vibrations": "calculated and estimated", "log10_prefactor_per_second_at_250_C": 12.4, "notes_on_the_results": {"doubts": ["Another proposed path, which might be lower, came to nothing in DFT."]}}, "log10_rate_of_the_fastest_reaction_per_site_per_second": {"r²SCAN+rVV10": [3.4, 3.3, 2.2], "rev-vdW-DF2": [3.9, 3.1, 2.1], "optB88-vdW": [3.7, 4.1, 4.0], "HSE06-D3(BJ)": [2.4, 3.6, 2.7], "ωB97M-V": [2.5, 2.9, 1.7], "spread": [1.5, 1.2, 2.3]}, "other_reactions": [{"equation": "O–H* + Hf(MeCp)₂Me(OMe) → O–Hf(MeCp)₂Me* + MeOH"}]}}, "comparison": {"about": "These are calculated steps on ideal slabs, and no forecast of whether or where a film grows, even where the methods agree. A rule that we built on such steps called 22 of 50 published cases of selective deposition rightly (44%), where always saying “no selectivity” gets 25. What follows comes from the same states as the rates above. The precursor's uptake is how often an empty site gains it for at least a second. Where the bound molecule stays that long, every collision is assumed to count, less any that a calculated saddle before that state turns back. Otherwise it's the collisions times the chance of its likeliest reaction that leaves its central atom there. It has a range where a product can fall back or carry that atom off, or where the whole molecule, if it ignored its neighbours, would fill most sites but leaves within a second, as the further step that uses that state up takes a second or no time. Where r²SCAN+rVV10 has a by-product leave within that second, its calculated exit is the further step, and gives no range.", "log10_of_the_precursor's_uptake_on_H-terminated Si_over_that_on_SiO₂": {"r²SCAN+rVV10": [-14.6, -12.1, -9.9], "rev-vdW-DF2": [-14.1, -11.6, -9.4], "optB88-vdW": [-12.7, -11.3, -10.3], "HSE06-D3(BJ)": [-11.8, -10.3, -8.5], "ωB97M-V": [-16.2, -13.0, -10.4], "spread": [4.4, 2.7, 1.9]}, "at_250_C": "By r²SCAN+rVV10, on H-terminated Si the precursor is taken up by reacting (Si–H* + Hf(MeCp)₂Me(OMe) → Si–Hf(MeCp)₂(OMe)* + CH₄), at about 10^-9 s⁻¹. On SiO₂ the precursor is taken up by reacting (O–H* + Hf(MeCp)₂Me(OMe) → O–Hf(MeCp)₂(OMe)* + CH₄), at about 10^3 s⁻¹. Its calculated uptake is at least tenfold faster on SiO₂ by all 5 methods."}, "run_times": {"about": "Measured hours of all the calculations that this pair draws on, most of which other records share. A card is a GPU.", "programs": ["dft", "dft", "PET-MAD-S 1.6.0", "dft-python", "simple-dftd3 1.7"], "r²SCAN+rVV10": {"core_hours": 774.68}, "rev-vdW-DF2": {"core_hours": 12.15}, "optB88-vdW": {"core_hours": 16.54}, "HSE06-D3(BJ)": {"core_hours": 66.7, "card_hours": 0.05}, "ωB97M-V": {"core_hours": 225.61, "card_hours": 0.13}, "searches, and other runs": {"core_hours": 365.06, "card_hours": 0.21}}}